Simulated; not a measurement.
{"formula": "LaVO4", "space_group": "P2_1/c", "property": "point defect", "of": {"defect": "F on O's site", "site": ["O", "4e", 0.391, 0.2202, 0.1183]}, "method": {"name": "HSE06 supercell at one k-point, with the atoms held where r²SCAN left them after a search in PBEsol, and corrected for its size", "program": "VASP 6.6.1, with our DFT code for the band gap and the permittivities, and pydefect 0.10.1 for the correction", "known_error": "Twenty donors' levels were 0.13 eV from measured ones on average, but the eight deeper than 0.1 eV were 0.3 off and the worst 1.2."}, "notes": ["The remaining notes are on the crystal's structure and ground state.", "A real form can lie above another if it is made at high pressure or temperature. DFT can also misrank two forms, as r²SCAN puts rutile above anatase, and hcp Co above bcc.", "In our tests on thirteen oxides of pentavalent V, the gap in r²SCAN was from 13% narrower than the measured one to 30% wider, and more often wider."], "caution": "Some of these results are doubtful; see the notes after them.", "structure": {"cell": {"a": 6.724, "b": 7.29, "c": 8.4, "beta": 125.73}, "sites": [["La", "4e", 0.1756, 0.1564, 0.2781], ["V", "4e", 0.3138, 0.6649, 0.1988], ["O", "4e", 0.1116, 0.6562, 0.6141], ["O", "4e", 0.1814, 0.0016, 0.7541], ["O", "4e", 0.3424, 0.6054, 0.0181], ["O", "4e", 0.391, 0.2202, 0.1183]], "relaxed_in": "r²SCAN", "starting_structure": "a measured one from the Crystallography Open Database"}, "values": {"stable_charges": null, "transition_levels": null}, "ground_state": {"method": "r²SCAN", "program": "our DFT code", "energy_above_hull_meV_per_atom": 10, "magnetic_order": "none"}, "notes_on_the_results": {"notes": ["Charges from +1 to −1 were calculated, in a supercell of 72 atoms whose images lie 9.9 Å apart. There, at one mean-value k-point, away from Γ, VASP relaxed twelve defect structures with PBEsol, and then, with r²SCAN, the best at each charge that the defect held. A relaxation stops, often at its first step in the second functional, once it is predicted to gain under 4 meV more in the first or 8 meV in the second, and that gain is counted. One that runs out of steps may have up to 50 meV left. The size correction (after Kumagai and Oba) uses a static permittivity of 13.4 to 18.7 by axis. Of three sites it is on the one that is lowest at a charge of +1, by 0.06 and 0.15 eV in PBEsol. Its other charges were started only there, and on another site its levels may differ. Of the four sites that O has, only three were calculated.", "VASP then ran HSE06 on three of the defect's structures and on the perfect cell, with the atoms held. Those are the states that were stable in r²SCAN or might become so, and the hybrid hasn't tested any other charge. The valence-band top is the perfect cell's highest level, moved by r²SCAN's step from its k-point to the true top, and the gap of 5.2 eV is HSE06's by our DFT code.", "Its levels in HSE06 aren't settled, since not every run finished soundly.", "Counting from the valence-band top, the study from r²SCAN's energies, in the same gap, has (+1/0) at 3.59 eV; (0/−1) at 5.08 eV. Not all of that study's levels are settled.", "These further numbers aren't settled. By HSE06's own states, at +1 and 0, (+1/0) lies 1.91 eV below the conduction-band bottom.", "The remaining notes are on the crystal's structure and ground state.", "The crystal lies 10 meV per atom above another structure of this formula, one from the Materials Project in space group I4_1/amd."]}, "run_times": {"this_property": ["Our DFT code, r²SCAN single point (24 atoms, 36 k-points): 26 s on 4 vCPUs (Intel Xeon).", "Our DFT code, HSE06 single point with band energies (24 atoms, 20 k-points, bands at 3 k-points): 2.5 min on 16 vCPUs (AMD EPYC).", "Our DFT code, r²SCAN single point with band energies (24 atoms, 60 k-points, bands at 4 k-points): 11 s on 16 vCPUs (AMD EPYC).", "Our DFT code, r²SCAN DFPT Γ-point phonons, permittivity and Born charges with their ground state (24 atoms, 36 k-points, further k-points of its own for the field's response): 1.7 min on 16 vCPUs (AMD EPYC).", "pydefect, finite-size charge corrections, 13 runs: 2 to 4 s each on 4 vCPUs, summing to 34 s.", "Its runs, timed or not, include those on the perfect crystal, and the semilocal search for the defect's structures."]}}